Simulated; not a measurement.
{"material": "amorphous Al₅₁Hf₂₆Y₂₃ oxide", "nominal_atomic_percent": {"Al": 19.39, "Hf": 9.89, "O": 61.98, "Y": 8.75}, "how_its_cells_were_made": "The learned potential PET-MAD-S 1.6 cooled 6 melts of about 100 atoms (starting temperature 4100 to 4400 K) at 91 to 97 K/ps, with its pressure corrected to DFT's, to 45% of their starting temperature, and then to 300 K in a few ps. VASP, in r²SCAN+rVV10 without spin, then relaxed each glass's atoms and volume at 0 K. Springs kept the hot anions from pairing. So fast a quench leaves more disorder than a real glass has, and the composition may really crystallise or unmix.", "cells": 6, "density": {"method": "The volume that VASP's r²SCAN+rVV10 gave after the learned potential's quench.", "known_error": "It was 4% from the measured density (root mean square) in 45 oxide glasses and dense films.", "g_per_cm3": 5.51}, "thermal_conductivity": {"method": "Calculated by the harmonic theory of Allen and Feldman, in r²SCAN+rVV10 without spin, by our plane-wave PAW DFT code. That relaxed each cell's atoms again at its volume, to 0.003 eV/Å, and found its force constants by perturbation theory, at 500 eV and Γ. They were interpolated to 4×4×4 wavevectors, with the long-ranged forces of the Born charges. A mode's diffusivity sums its couplings to the others by the heat flux, and we gave that sum's delta function a Gaussian's standard deviation of 1.3 meV, which is four spacings of the lower half of the modes. The modes have Bose–Einstein statistics, and the structure is frozen at every temperature. Anharmonicity, the long free paths of sound waves, any electrons' heat and a film's interfaces are left out.", "known_error": "It usually reads low, and it failed its check on films. For about 55 bulk oxide glasses at room temperature, it gave a median 0.8 of the measured value, and 0.65 to 1.1 for eight in ten. About a quarter of those were measured as diffusivities, which we multiplied by our own heat capacities. For 19 oxide and nitride films the median was 0.8 too, but that range was 0.5 to 1.6, and it predicted the changes between one laboratory's films no better than assuming none. In–Zn and In–Ga–Zn oxides read 0.45 to 0.75, and no oxide of Hf or Zr could be checked. Other temperatures are nearly unchecked, and the cold values can be much lower still, as Si₃N₄'s was at 100 K.", "numerical_tests": "In tests on three to fourteen oxide cells each, other k-points, a higher cutoff or HSE06 moved the value at 300 K by under 2%. Twice the atoms moved Al₂O₃'s by 2%, and SiO₂'s by −1 ± 8%. VASP's force constants, with our own sum, agreed within 3% in two cells.", "cautions": ["Some of these results are doubtful; see the notes after them."], "at_300_k_w_per_m_k": 0.887, "its_standard_error_over_the_cells": 0.005, "by_cell_at_300_k_w_per_m_k": {"1": 0.902, "2": 0.888, "3": 0.899, "4": 0.879, "5": 0.878, "6": 0.876}, "thermal_diffusivity_at_300_k_mm2_per_s": 0.368, "by_temperature_w_per_m_k": {"100 K": 0.397, "150 K": 0.575, "200 K": 0.711, "250 K": 0.813, "300 K": 0.887, "400 K": 0.983, "500 K": 1.04, "600 K": 1.07}, "notes_on_the_results": {"cautions": ["In cell 6, some interpolated modes away from Γ are imaginary, and are left out."]}}, "minimum_thermal_conductivity": {"method": "Cahill and Pohl's formula, for comparison, with the speeds of sound from Voigt's averages of VASP's r²SCAN+rVV10 elastic constants. For those a learned potential proposed how the ions follow a strain.", "known_error": "For about 75 oxides and nitrides, the value at 300 K was a median 1.0 times the measured one, and 0.7 to 1.6 for eight in ten. Such cells' Young's moduli average about a fifth under the measured ones, so the speeds are probably a tenth low.", "longitudinal_and_transverse_speeds_km_per_s": [5.54, 2.98], "at_300_k_w_per_m_k": 1.1, "at_high_temperature_w_per_m_k": 1.2}, "thermodynamics": {"method": "Our harmonic sums over the same r²SCAN+rVV10 modes of our DFT code, at constant volume.", "known_error": "They weren't checked against measurements. They leave out anharmonicity, expansion, the glass transition and the configurational entropy.", "heat_capacity_j_per_g_k": {"100 K": 0.161, "150 K": 0.254, "200 K": 0.332, "250 K": 0.392, "300 K": 0.438, "400 K": 0.499, "500 K": 0.534, "600 K": 0.556}, "vibrational_entropy_at_300_k_j_per_k_and_mole_of_atoms": 17.3, "zero_point_energy_mev_per_atom": 76.9}, "vibrations": {"method": "Our sums over the same harmonic r²SCAN+rVV10 modes and Allen–Feldman diffusivities of our DFT code, with the cells pooled. A participation ratio is 1 where all atoms share a mode's energy equally.", "known_error": "They weren't checked against measurements. In four cells of various glasses, VASP's wavenumbers agreed within about 5 cm⁻¹ (root mean square). So small a cell describes the lowest band poorly, and overstates a localised mode's participation ratio.", "columns": ["per cent of the modes", "their mean diffusivity in mm²/s", "per cent of the conductivity at 300 K", "their mean participation ratio at Γ", "per cent of the infrared intensity at Γ, by the Born charges of every cell"], "by_wavenumber_per_cm": {"0 to 100": [6.7, 0.64, 16.1, 0.19, 0.9], "100 to 200": [15.4, 0.416, 23.4, 0.29, 4.4], "200 to 300": [15.1, 0.368, 18.9, 0.43, 10.7], "300 to 400": [14.3, 0.331, 14.4, 0.42, 15.7], "400 to 500": [13.7, 0.315, 11.4, 0.39, 17.9], "500 to 600": [11.1, 0.292, 7.2, 0.33, 17.7], "600 to 700": [9.2, 0.271, 4.5, 0.29, 13.8], "700 to 800": [7.9, 0.243, 2.8, 0.22, 11.0], "800 to 900": [5.2, 0.21, 1.3, 0.13, 6.0], "900 to 1000": [1.3, 0.117, 0.1, 0.05, 1.7], "1000 to 1100": [0.1, 0.024, 0.0, 0.02, 0.2]}}, "dielectric_response": {"method": "Perturbation theory in r²SCAN+rVV10 by our DFT code, on a shifted 2×2×2 mesh, with the ions' part from the harmonic modes at Γ. One soft mode can dominate that part in a cell, so these are medians over every cell.", "known_error": "These weren't themselves checked against measurements. In 356 oxide cells both constants were a median 2% above those of a method in VASP, whose static constant erred by about 25% against measured oxides. That one was 1.6 to 1.8 times too high for five of nine films with much La or Zr, and only 0.4 to 0.6 of the four highest measured constants, those of Nb₂O₅, SrTa₂O₆, LaLuO₃ and a bismuth borate.", "electronic_dielectric_constant": 3.48, "static_dielectric_constant": 13.9, "mean_born_charges_e": {"Al": 2.83, "Hf": 4.61, "O": -2.15, "Y": 3.72}}, "run_times": ["r²SCAN+rVV10 relaxation, perturbation theory with a field and Allen–Feldman sums in our DFT code, 6 runs (97 to 100 atoms): 507 to 657 s each on 16 vCPUs (AMD EPYC)."]}